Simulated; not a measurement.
{"material": "monolayer h-BN on NiSi₂(111)", "family": "monolayer boron nitride on conductors", "design": {"channel": "h-BN", "contact": "NiSi2", "face": null}, "system": "monolayer h-BN on NiSi₂(111)", "channel": "h-BN", "contact": "NiSi₂", "contact_structure": "fluorite", "contact_face": "(111)", "method": "One unstrained sheet on a slab of the contact, relaxed in r²SCAN+rVV10 by our DFT code, with 0.1 eV of Gaussian smearing, from a structure that the learned potential PET-MAD had chosen and relaxed. The free sheet's HSE06 band edges, with spin–orbit shifts from r²SCAN in VASP, are placed by the electrostatic potential at the sheet's innermost atoms. The values are the cells' weighted mean.", "check_against_measurements": {"summary": "Against published spectra on nine clean conductors (graphite, and faces of Cu, Ni, Pt, Ir, Rh and Ru, such as those of Fernandez et al.), the hole barriers were all too low, by 0.49 eV on average. The change from one contact to another was 0.40 eV off (root mean square), against 0.93 for predicting no change, or 0.39 against 0.52 without Ni. Rh counts at the upper of its two bands, and Ru at an upper band that was read by eye from a figure of Brugger et al. (2008). With the value that they state, the change is 1.14 eV off, against 1.44. A tenth measured contact gave no result. The other properties, the metallic compounds and the layered conductors but graphite weren't compared. These figures are from single relaxations, with no second start close to the contact.", "properties": {"hole barrier": {"bar": "missed, with an error in a change of 1.14 eV if Ru counts at its source's own value, against a bar of 0.40 and 1.44 for predicting no change, though the least resolved change rests on the 0.40 eV that its upper band gives", "least_change_taken_as_resolved": "0.4 eV"}}}, "known_limit": "A grown sheet's large moiré, with its tightly and loosely bound regions, isn't represented. Free h-BN's calculated conduction edge lies at Γ and near the vacuum level, so it is probably a diffuse state outside the sheet, which a contact would move. It was shifted rigidly all the same. The barrier to the sheet's own band at K is about 0.5 eV higher. The relaxation finds one minimum, from a learned potential's choice, though the sheet may have both a close one and a distant one.", "limits": "This is an ideal, clean and static contact to an undoped sheet, unlike a metal that is evaporated straight onto one. The free sheet's edges are moved rigidly, which leaves out the contact's screening of the gap and the mixing of their states. Barriers read from transistors can be far lower. Only pure Fe, Co and Ni have spin, and no charge density wave is looked for. The sheet can shift one thin slab's work function by up to about 0.3 eV.", "definitions": "The electron barrier is the sheet's conduction edge less the Fermi level, and the hole barrier the Fermi level less its valence edge. The spacing is between the two facing planes of atoms. The work of separation parts the two without letting either relax.", "free_sheet": {"structure": "honeycomb", "lattice_A": [2.499, 2.499], "ionisation_energy_eV": 6.576, "electron_affinity_eV": 0.955}, "values": {"electron_barrier_eV": 3.145, "hole_barrier_eV": 2.476, "work_function_of_slab_underside_eV": 4.638, "vacuum_level_change_on_adding_sheet_eV": -0.47, "rigid_work_of_separation_J_per_m2": 0.297, "spacing_between_outer_planes_A": 3.399}, "cells": [{"contact_thickness": "9 planes", "contact_strains": [0.0045, 0.0045], "area_A2": 37.87, "weight": 0.5, "values": {"electron_barrier_eV": 3.123, "hole_barrier_eV": 2.497, "work_function_of_slab_underside_eV": 4.607, "vacuum_level_change_on_adding_sheet_eV": -0.463, "rigid_work_of_separation_J_per_m2": 0.296, "spacing_between_outer_planes_A": 3.404}, "largest_force_eV_per_A": 0.007, "structure_from_learned_potential": {"cell_A": [[-1.25, 6.494, 0.0], [-4.999, -4.329, 0.0], [0.0, 0.0, 25.32]], "symbols": ["B", "N", "B", "N", "B", "N", "B", "N", "B", "N", "B", "N", "B", "N", "Si", "Si", "Si", "Ni", "Ni", "Ni", "Si", "Si", "Si", "Si", "Si", "Si", "Ni", "Ni", "Ni", "Si", "Si", "Si", "Si", "Si", "Si", "Ni", "Ni", "Ni", "Si", "Si", "Si"], "positions_A": [[-5.554, 1.764, 18.314], [-5.556, 3.208, 18.313], [-6.806, 3.929, 18.308], [-6.806, 5.372, 18.312], [-4.307, 3.929, 18.316], [-4.306, 5.372, 18.315], [-5.557, 6.093, 18.316], [-5.556, 7.535, 18.32], [-1.806, 3.928, 18.311], [-1.805, 5.372, 18.313], [-3.054, 6.093, 18.31], [-3.056, 7.536, 18.303], [-4.307, 8.255, 18.311], [-4.307, 9.7, 18.316], [0.008, -0.001, 14.653], [-2.49, 2.884, 14.645], [-3.744, -0.719, 14.642], [-4.159, 1.44, 13.9], [-5.409, -2.168, 13.904], [-1.662, -1.448, 13.902], [-2.076, 0.718, 13.195], [-3.328, -2.889, 13.196], [-5.827, -0.001, 13.194], [-4.166, 1.443, 11.605], [-0.417, 2.165, 11.605], [-1.666, -1.443, 11.605], [-2.083, 0.722, 10.84], [-3.333, -2.886, 10.84], [-5.832, 0.0, 10.84], [0.0, 0.0, 10.058], [-2.499, 2.886, 10.058], [-3.749, -0.722, 10.058], [-2.083, 0.722, 8.472], [-4.582, 3.608, 8.472], [-0.833, 4.329, 8.472], [0.0, 0.0, 7.755], [-2.499, 2.886, 7.755], [-3.749, -0.722, 7.755], [-4.166, 1.443, 7.0], [-0.417, 2.165, 7.0], [-1.666, -1.443, 7.0]]}, "structure_after_dft": {"cell_A": [[-1.25, 6.494, 0.0], [-4.999, -4.329, 0.0], [0.0, 0.0, 25.32]], "symbols": ["B", "N", "B", "N", "B", "N", "B", "N", "B", "N", "B", "N", "B", "N", "Si", "Si", "Si", "Ni", "Ni", "Ni", "Si", "Si", "Si", "Si", "Si", "Si", "Ni", "Ni", "Ni", "Si", "Si", "Si", "Si", "Si", "Si", "Ni", "Ni", "Ni", "Si", "Si", "Si"], "positions_A": [[-5.555, 1.759, 18.108], [-5.556, 3.203, 18.102], [-6.806, 3.924, 18.092], [-6.806, 5.367, 18.108], [-4.307, 3.924, 18.104], [-4.306, 5.367, 18.112], [-5.557, 6.089, 18.111], [-5.556, 7.531, 18.122], [-1.806, 3.924, 18.106], [-1.807, 5.367, 18.111], [-3.056, 6.088, 18.098], [-3.057, 7.531, 18.088], [-4.307, 8.252, 18.101], [-4.306, 9.696, 18.108], [-0.0, 0.003, 14.702], [-2.499, 2.889, 14.701], [-3.748, -0.721, 14.7], [-4.165, 1.445, 13.994], [-5.415, -2.162, 13.992], [-1.666, -1.441, 13.991], [-2.082, 0.723, 13.291], [-3.332, -2.885, 13.291], [-5.831, 0.002, 13.29], [-4.166, 1.443, 11.716], [-0.417, 2.165, 11.716], [-1.666, -1.443, 11.716], [-2.083, 0.722, 10.934], [-3.333, -2.886, 10.934], [-5.832, 0.0, 10.934], [0.0, 0.0, 10.154], [-2.499, 2.886, 10.154], [-3.749, -0.722, 10.154], [-2.083, 0.722, 8.577], [-4.582, 3.608, 8.577], [-0.833, 4.329, 8.577], [0.0, 0.0, 7.879], [-2.499, 2.886, 7.879], [-3.749, -0.722, 7.879], [-4.166, 1.443, 7.164], [-0.417, 2.165, 7.164], [-1.666, -1.443, 7.164]]}}, {"contact_thickness": "12 planes", "contact_strains": [0.0045, 0.0045], "area_A2": 37.87, "weight": 0.5, "values": {"electron_barrier_eV": 3.167, "hole_barrier_eV": 2.454, "work_function_of_slab_underside_eV": 4.669, "vacuum_level_change_on_adding_sheet_eV": -0.478, "rigid_work_of_separation_J_per_m2": 0.298, "spacing_between_outer_planes_A": 3.395}, "largest_force_eV_per_A": 0.025, "structure_from_learned_potential": {"cell_A": [[-1.25, 6.494, 0.0], [-4.999, -4.329, 0.0], [0.0, 0.0, 28.414]], "symbols": ["B", "N", "B", "N", "B", "N", "B", "N", "B", "N", "B", "N", "B", "N", "Si", "Si", "Si", "Ni", "Ni", "Ni", "Si", "Si", "Si", "Si", "Si", "Si", "Ni", "Ni", "Ni", "Si", "Si", "Si", "Si", "Si", "Si", "Ni", "Ni", "Ni", "Si", "Si", "Si", "Si", "Si", "Si", "Ni", "Ni", "Ni", "Si", "Si", "Si"], "positions_A": [[-5.55, 1.762, 21.407], [-5.551, 3.206, 21.404], [-6.802, 3.928, 21.398], [-6.802, 5.37, 21.406], [-4.302, 3.927, 21.406], [-4.302, 5.37, 21.409], [-5.553, 6.091, 21.409], [-5.552, 7.533, 21.414], [-1.802, 3.926, 21.403], [-1.801, 5.37, 21.406], [-3.05, 6.092, 21.402], [-3.052, 7.534, 21.393], [-4.303, 8.253, 21.403], [-4.303, 9.698, 21.405], [0.007, -0.002, 17.75], [-2.491, 2.883, 17.741], [-3.746, -0.719, 17.736], [-4.16, 1.44, 16.991], [-5.41, -2.168, 16.996], [-1.663, -1.448, 16.994], [-2.077, 0.717, 16.289], [-3.329, -2.89, 16.29], [-5.829, -0.001, 16.288], [-4.166, 1.443, 14.706], [-0.417, 2.165, 14.706], [-1.666, -1.443, 14.706], [-2.083, 0.722, 13.923], [-3.333, -2.886, 13.923], [-5.832, 0.0, 13.923], [0.0, 0.0, 13.168], [-2.499, 2.886, 13.168], [-3.749, -0.722, 13.168], [-2.083, 0.722, 11.598], [-4.582, 3.608, 11.598], [-0.833, 4.329, 11.598], [0.0, 0.0, 10.849], [-2.499, 2.886, 10.849], [-3.749, -0.722, 10.849], [-4.166, 1.443, 10.053], [-0.417, 2.165, 10.053], [-1.666, -1.443, 10.053], [-1.25, 6.494, 8.475], [-2.499, 2.886, 8.475], [-3.749, -0.722, 8.475], [-4.166, 1.443, 7.76], [-0.417, 2.165, 7.76], [-1.666, -1.443, 7.76], [-2.083, 0.722, 7.0], [-4.582, 3.608, 7.0], [-0.833, 4.329, 7.0]]}, "structure_after_dft": {"cell_A": [[-1.25, 6.494, 0.0], [-4.999, -4.329, 0.0], [0.0, 0.0, 28.414]], "symbols": ["B", "N", "B", "N", "B", "N", "B", "N", "B", "N", "B", "N", "B", "N", "Si", "Si", "Si", "Ni", "Ni", "Ni", "Si", "Si", "Si", "Si", "Si", "Si", "Ni", "Ni", "Ni", "Si", "Si", "Si", "Si", "Si", "Si", "Ni", "Ni", "Ni", "Si", "Si", "Si", "Si", "Si", "Si", "Ni", "Ni", "Ni", "Si", "Si", "Si"], "positions_A": [[-5.55, 1.758, 21.178], [-5.551, 3.201, 21.175], [-6.801, 3.923, 21.162], [-6.801, 5.366, 21.177], [-4.302, 3.923, 21.174], [-4.301, 5.366, 21.179], [-5.552, 6.088, 21.18], [-5.551, 7.53, 21.19], [-1.801, 3.923, 21.175], [-1.802, 5.366, 21.18], [-3.051, 6.087, 21.167], [-3.052, 7.53, 21.157], [-4.302, 8.251, 21.17], [-4.302, 9.695, 21.176], [0.001, 0.007, 17.781], [-2.498, 2.893, 17.781], [-3.746, -0.715, 17.777], [-4.164, 1.45, 17.082], [-5.414, -2.158, 17.081], [-1.665, -1.437, 17.079], [-2.081, 0.728, 16.381], [-3.331, -2.881, 16.382], [-5.831, 0.006, 16.381], [-4.166, 1.443, 14.807], [-0.417, 2.165, 14.807], [-1.666, -1.443, 14.807], [-2.083, 0.722, 14.023], [-3.333, -2.886, 14.023], [-5.832, 0.0, 14.023], [0.0, 0.0, 13.23], [-2.499, 2.886, 13.23], [-3.749, -0.722, 13.23], [-2.083, 0.722, 11.705], [-4.582, 3.608, 11.705], [-0.833, 4.329, 11.705], [0.0, 0.0, 10.912], [-2.499, 2.886, 10.912], [-3.749, -0.722, 10.912], [-4.166, 1.443, 10.129], [-0.417, 2.165, 10.129], [-1.666, -1.443, 10.129], [-1.25, 6.494, 8.552], [-2.499, 2.886, 8.552], [-3.749, -0.722, 8.552], [-4.166, 1.443, 7.858], [-0.417, 2.165, 7.858], [-1.666, -1.443, 7.858], [-2.083, 0.722, 7.153], [-4.582, 3.608, 7.153], [-0.833, 4.329, 7.153]]}}], "run_times": ["starting structure from the learned potential PET-MAD, 2 runs (41 to 50 atoms): 30 to 31 s each on 16 vCPUs (AMD EPYC).", "r²SCAN+rVV10 relaxation in our DFT code, 2 runs (41 to 50 atoms): 122 to 140 s each on 16 vCPUs (AMD EPYC).", "r²SCAN+rVV10 single point in our DFT code, 2 runs (41 to 50 atoms): 50 to 78 s each on 16 vCPUs (AMD EPYC).", "r²SCAN+rVV10 single points on the whole and its two parts in our DFT code, 2 runs (41 to 50 atoms): 42 to 67 s each on 16 vCPUs (AMD EPYC)."]}